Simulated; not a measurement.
{"formula": "YTa2B6", "space_group": "P6/mmm", "property": "relaxed structure and formation energy", "method": {"name": "r²SCAN", "program": "dft", "known_error": "On alloys and other crystals with few anions or none in our tests, it missed measured formation enthalpies by 0.05 eV per atom and volumes by 1.5% on average. Its competing phases and elements may have used any of our builds. Put on one zero, their energies agreed within 0.13 meV per atom in nine of ten, but about one magnetic run in fifty ended in another state."}, "notes": ["A learned potential took the relaxation's first steps, and DFT finished it. No distortion of lower symmetry was looked for, except any that an order of spins or orbitals brings, so the crystal may be unstable against one.", "The values with spin–orbit coupling rest on a further run, with no atom moved. All the others leave it out.", "The hull is built from a list of measured and predicted phases of these elements, in the same method. Most of those were relaxed by a learned potential and then loosely by DFT, which in a few left the potential's cell as it was.", "In our tests the cohesive energies of 22 transition metals missed by 0.4 eV per atom on average, and a compound carries its elements' errors in proportion.", "The states at the Fermi level are averaged over about 0.1 eV.", "The formation energy is relative to hcp Y (ferromagnetic in r²SCAN, unlike the real metal; the moments lower that metal by about 40 meV per Y atom), bcc Ta and α-rhombohedral B.", "Our list of phases has no other structure of this formula, so none was compared."], "values": {"formation_energy_eV_per_atom": -0.701, "energy_above_hull_meV_per_atom": 73, "cohesive_energy_eV_per_atom": 7.05, "band_gap_eV": 0.0, "states_at_fermi_level_per_eV_per_atom": 0.21, "unenhanced_sommerfeld_coefficient_mJ_per_K2_per_mol_of_atoms": 0.49, "density_g_per_cm3": 9.63, "volume_Å3_per_atom": 9.88, "magnetic_order": "none", "formation_energy_with_spin_orbit_eV_per_atom": -0.697, "band_gap_with_spin_orbit_eV": 0.0, "states_at_fermi_level_with_spin_orbit_per_eV_per_atom": 0.22, "dimensions_of_bonding": 3, "is_polar": false, "nearest_neighbours_Å": {"B–B": 1.75, "Ta–B": 2.5, "Y–B": 2.53}, "neighbours": {"Y": "12 B at 2.53 Å, 6 Ta at 3.14 Å and 2 Y at 3.47 Å", "Ta": "12 B at 2.50 Å, 5 Ta (3 at 3.14 and 2 at 3.47 Å) and 3 Y at 3.14 Å", "B": "3 B (1 at 1.75 and 2 at 1.85 Å), 4 Ta at 2.50 Å and 2 Y at 2.53 Å"}, "lowest_mixture_of_other_formulas": [{"formula": "YTaB4", "space_group": "P6/mmm", "share_of_atoms": 0.667, "formation_energy_eV_per_atom": -0.789, "structure_is_from": "OQMD"}, {"formula": "Ta5B12", "space_group": "R-3m", "share_of_atoms": 0.236, "formation_energy_eV_per_atom": -0.711, "structure_is_from": "our own calculations"}, {"formula": "Ta3B4", "space_group": "Immm", "share_of_atoms": 0.097, "formation_energy_eV_per_atom": -0.827, "structure_is_from": "the Materials Project"}], "energy_above_that_mixture_meV_per_atom": 73}, "structure": {"cell": {"a": 5.441, "c": 3.47}, "sites": [["Y", "1a", 0, 0, 0], ["Ta", "2c", "1/3", "2/3", 0], ["B", "6k", 0.3392, 0, 0.5]], "relaxed_in": "r²SCAN", "before_relaxation": {"source": "a calculated one from the Alexandria database", "space_group": "P6/mmm", "cell": {"a": 5.464, "c": 3.471}, "sites": [["Y", "1a", 0, 0, 0], ["Ta", "2c", "1/3", "2/3", 0], ["B", "6k", 0.3393, 0, 0.5]]}}, "notes_on_the_results": {"notes": ["The relaxed crystal is itself among the listed phases, one from Alexandria.", "No lower state came from starting with parallel spins."]}, "run_times": {"relaxation_and_ground_state": ["The learned potential PET-MAD, first guess at the structure, which DFT may not use (9 atoms): 16 s on 4 vCPUs (AMD EPYC).", "r²SCAN single point, 5 runs (9 atoms): from 5 s (490 k-points, light settings) to 23 s (175 k-points, spin-polarised) on 4 vCPUs, summing to 58 s.", "r²SCAN relaxation (9 atoms, 539 k-points, 6 steps): 7 s on 4 vCPUs (Intel Xeon 6975P-C).", "r²SCAN single point with band energies (9 atoms, 539 k-points, bands at 204 k-points): 8 s on 4 vCPUs (Intel Xeon 6975P-C).", "r²SCAN single point with density of states (9 atoms, 243 k-points, 1,944-point k-mesh for the density of states): 11 s on 4 vCPUs (Intel Xeon 6975P-C).", "r²SCAN+SOC single point with density of states (9 atoms, 243 k-points, 1,944-point k-mesh for the density of states): 13 s on 4 vCPUs (Intel Xeon 6975P-C).", "Together these used 7.5 vCPU-minutes."]}}